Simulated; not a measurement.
{"step": "CH3CCH* → CH2CCH* + H*", "face": "η₂-CuAl(001)", "about": "Part of a network of reactions for the thermal atomic layer deposition of CuAl on itself. The slab was cut from the crystal at rev-vdW-DF2's lattice (a = 12.064, b = 4.085, c = 6.914 Å), and is 11.3 Å thick, with its lowest 70% of atoms held and Al and Cu outermost. That cell is monoclinic, with β = 124.9°. In rev-vdW-DF2 it had the lowest surface energy of 43 endings of 6 low-index faces that aren't polar, each in its smallest cell, at chemical potentials midway between those of the film's equilibria with its two neighbouring solids. In rev-vdW-DF2's tests of this slab with Cl, CO and an adatom, a finer k-mesh than the energies' moved an energy of adsorption by up to 0.02 eV (1.6%), a wider cell (where the site was the same) by 0.01 eV (1.1%), and more held layers by 0.05 eV (3.6%), where the percentages are of those energies' mean size. The film is taken to be this form of the crystal, though it may grow in another, or be amorphous.", "method": "Plane-wave PAW DFT in our DFT code. rev-vdW-DF2 made the structures and vibrations, from starts that learned potentials proposed, and r²SCAN+rVV10, optB88-vdW and RPBE are single points on those structures. optB88-vdW is close kin to rev-vdW-DF2, so their agreement shows little, and RPBE has no dispersion, so it binds large fragments too weakly. A star marks what is adsorbed. Each fragment is alone in its cell on a clean face, where a film that grows is crowded and rough. Energies are electronic, with no zero-point energy unless they say so. The slab is Al60Cu55, with its lowest 80 atoms held, in a cell of 1.23 nm² by 27.5 Å, with a dipole correction. Its k-mesh is 2×2 shifted for structures and 3×3 shifted for energies, which are extrapolated from a Gaussian smearing of 0.2 eV. Each energy had a search for lower electronic states. rev-vdW-DF2's also tested for a magnet, and the other methods have spin only where it found one. Wavenumbers are with the slab held still, so by the reduced mass the stretch of a bond to one of its atoms is too low, by up to about half where that atom is much the lighter. Reactants and products are each at their lowest found, and apart, from runs that aren't among those timed here. Free molecules and solids were relaxed in rev-vdW-DF2 too, in cells and meshes of their own, and each method has one cutoff for them and the slab. Atoms count as bonded within 1.22 times the sum of their covalent radii plus 0.1 Å, and hollows of different stacking aren't told apart.", "search": "The learned potential PET-MAD began 18 scans and 40 guesses with the bonds half made, and refined the lowest, which it also tried at 24 other places. Another learned potential climbed from 32 copies of the lowest tops. DFT tried 4 of the lowest paths, and a lower one may exist. Moves between sites and conformers are taken to be faster than the step. One calculator jumped between all these structures, which is the likely cause of any warning on its trajectory's energy.", "known_errors": ["Against 15 barriers of small molecules on Ru, Rh, Ir and NiAl, derived from measurements (three are those of functionals that match molecular beams, one of them RPBE), the mean absolute error was 0.41 eV (46% of the mean size) in rev-vdW-DF2, 0.50 (55%) in r²SCAN+rVV10, 0.35 (39%) in optB88-vdW and 0.16 (18%) in RPBE. On average rev-vdW-DF2 put the 7 from the gas 0.56 eV (77%) too low, the 5 splittings on the surface 0.29 eV (31%) too low and the 3 recombinations 0.28 eV (22%) too high. In rev-vdW-DF2, 29 differences between them of over 0.2 eV (0.87 on average) were 58% off, and 86% had the right sign. So rev-vdW-DF2 missed our pass mark (0.2 eV and 25%, with differences under 50% off and 85% right in sign). RPBE met it. Trends between faces are barely tested. No measured case had a halogen, a precursor or a large ligand, or was on Mo or a silicide.", "A random 162 steps were searched again on PET-MAD alone, about three times as hard and from another seed. In rev-vdW-DF2 its top was over 0.1 eV lower (about 14% of a typical barrier) in 24, and that much higher in 11. Only 10 of the lower ones were converged saddles that lead to the products, and those were at most 0.5 eV lower.", "As a test of the program alone, VASP made r²SCAN+rVV10 single points on the same structures for 1099 steps of smaller fragments without spin. Its barriers differed from our DFT code's by a mean 0.004 eV (0.6% of their mean size), and by at most 0.03."], "outcome": "The top is a saddle that was converged on DFT's forces, with a negative curvature along its mode. DFT relaxations from its two sides gave the structures before and after it. Those could stop at 0.05 eV/Å, so either may be a shelf and no true minimum.", "top_above_the_reactants_eV": {"rev-vdW-DF2": 1.21, "r²SCAN+rVV10": 1.32, "optB88-vdW": 1.17, "RPBE": 1.42, "range": "0.25 eV, 20% of their mean size (0.15 eV without RPBE)"}, "top_above_the_free_molecule_eV": {"rev-vdW-DF2": -0.73, "r²SCAN+rVV10": -0.61, "optB88-vdW": -0.89, "RPBE": 0.07, "range": "0.96 eV, 167% of their mean size (0.28 eV without RPBE)", "signs": "differ, but only by RPBE's"}, "reaction_energy_eV": {"rev-vdW-DF2": 0.27, "r²SCAN+rVV10": 0.26, "optB88-vdW": 0.25, "RPBE": 0.55, "range": "0.30 eV, 90% of their mean size (0.02 eV without RPBE)", "signs": "agree"}, "rates": {"about": "By transition-state theory, at kT/h over the highest in free energy of the top and the two sides, with no tunnelling, diffusion or count of equivalent paths. Where two fragments meet, a constant is per site, and is to be multiplied by both coverages. The adsorbate's atoms vibrate harmonically on a rigid slab, with imaginary modes and those under 50 cm⁻¹ raised to that, which understates the entropy of what is loosely bound.", "°C": [200, 300, 400], "forward": {"rev-vdW-DF2_zero_point_change_to_the_top_eV": -0.17, "rev-vdW-DF2_prefactor_over_the_top_at_300_°C_per_s": "1.7e+12", "log10_rate_constant_per_s": {"rev-vdW-DF2": [1.1, 3.1, 4.5], "r²SCAN+rVV10": [-0.1, 2.0, 3.6], "optB88-vdW": [1.4, 3.4, 4.7], "RPBE": [-1.1, 1.2, 2.9], "range": [2.5, 2.2, 1.8], "range_without_RPBE": [1.5, 1.4, 1.1]}}, "backward": {"rev-vdW-DF2_zero_point_change_to_the_top_eV": -0.02, "rev-vdW-DF2_prefactor_over_the_top_at_300_°C_per_s": "1.2e+13", "log10_rate_constant_per_s": {"rev-vdW-DF2": [3.3, 5.0, 6.2], "r²SCAN+rVV10": [2.0, 3.9, 5.3], "optB88-vdW": [3.5, 5.2, 6.4], "RPBE": [4.1, 5.7, 6.8], "range": [2.1, 1.8, 1.5], "range_without_RPBE": [1.5, 1.3, 1.1]}}, "from_the_gas": {"about": "Of an ideal gas that is trapped at every collision, and then either leaves or takes this step, on 15 sites a nm².", "collisions_per_site_and_s_at_10_Pa": [13000.0, 12000.0, 11000.0], "log10_chance_per_collision": {"rev-vdW-DF2": [0.0, 0.0, 0.0], "r²SCAN+rVV10": [0.0, 0.0, -0.1], "optB88-vdW": [0.0, 0.0, 0.0], "RPBE": [-4.5, -4.5, -4.4], "range": [4.5, 4.5, 4.4], "range_without_RPBE": [0.0, 0.0, 0.1]}}}, "in_rev-vdW-DF2": {"apart": {"CH3CCH*": "C to 1 Al (×2)", "CH2CCH*": "C to 1 Al and 1 Cu; C to 2 Al; C to 1 Al", "H*": "H to 1 Al"}, "along_the_path": {"before": {"eV_against_the_top_on_the_structures_mesh": -1.21, "parting_C4–H7_Å": 1.1, "bonded": "C to 1 Al (×2)"}, "top": {"eV_against_the_top_on_the_structures_mesh": 0.0, "parting_C4–H7_Å": 2.02, "bonded": "C to 1 Al (×2); H to 1 Al"}, "after": {"eV_against_the_top_on_the_structures_mesh": -0.11, "parting_C4–H7_Å": 2.95, "bonded": "C to 1 Al and 1 Cu; C to 1 Al; H to 1 Al"}}, "at_the_top": {"bonds_to_the_slab_Å": {"C1–Al(s)": [1.95], "C3–Al(s)": [2.01], "H7–Al(s)": [1.65]}, "own_bonds_Å": {"C1–H2": 1.11, "C1–C3": 1.41, "C3–C4": 1.39, "C4–H5": 1.09, "C4–H6": 1.1}, "bader_charge_e": -1.93, "bader_charges_e": {"C1": -0.75, "H2": 0.01, "C3": -0.59, "C4": -0.06, "H5": 0.02, "H6": 0.03, "H7": -0.58}, "work_function_eV": {"clean": 4.09, "with_it": 4.3}, "largest_move_of_a_slab_atom_Å": 0.5, "wavenumbers_cm-1": "235i 107 201 269 319 384 474 496 618 664 734 884 994 1144 1209 1305 1442 1512 2907 2989 3079", "structure_Å": "C1 0.00 0.00 1.79; H2 -0.32 -0.60 2.67; C3 1.32 0.50 1.84; C4 2.19 0.05 2.82; H5 3.21 0.45 2.92; H6 1.86 -0.62 3.62; H7 2.78 -1.57 1.78; Al(s) -1.15 0.04 0.23; Al(s) 2.06 1.44 0.23; Al(s) 2.44 -2.11 0.26"}}, "notes": ["No barrier was sought between the gas and its adsorbed state."], "run_times": ["a search for a fragment's poses with the learned potential PET-MAD (122 atoms): 707 s on 16 vCPUs (AMD EPYC).", "a search for a step's saddles with the learned potential PET-MAD (122 atoms): 1,754 s on 16 vCPUs (AMD EPYC).", "rev-vdW-DF2 search for a saddle and its ends in our DFT code, with the learned potential PET-MAD choosing the steps, 2 runs (122 atoms): 1,196 to 1,795 s each on 16 vCPUs (AMD EPYC).", "rev-vdW-DF2 relaxation of a slab in our DFT code (115 atoms): 109 s on 16 vCPUs (Intel Xeon).", "rev-vdW-DF2 single point on a slab in our DFT code, with a search for lower electronic states, 3 runs (115 to 122 atoms): 61 to 696 s each on 16 vCPUs (AMD EPYC, Intel Xeon).", "r²SCAN+rVV10 single point on a slab in our DFT code, with a search for lower electronic states, 2 runs (115 to 122 atoms): 171 to 204 s each on 16 vCPUs (AMD EPYC).", "optB88-vdW single point on a slab in our DFT code, with a search for lower electronic states, 2 runs (115 to 122 atoms): 72 to 266 s each on 16 vCPUs (AMD EPYC, Intel Xeon).", "RPBE single point on a slab in our DFT code, with a search for lower electronic states, 2 runs (115 to 122 atoms): 43 to 58 s each on 16 vCPUs (AMD EPYC).", "searches for saddles and their ends with a learned potential, and not DFT (122 atoms): 18 s on one shared H100.", "rev-vdW-DF2 force constants of an adsorbate by finite differences in our DFT code, 2 runs (122 atoms): 441 to 547 s each on 16 vCPUs (AMD EPYC)."]}